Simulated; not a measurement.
{"formula": "TlAuCl5", "space_group": "P-1", "property": "orbital make-up of the electronic states", "method": {"name": "r²SCAN+rVV10, with Löwdin's projections of the states", "program": "our DFT code", "known_error": "In our tests on 61 crystals, our DFT code and VASP agreed within 0.05 eV on a centre and 1 point on a share nine times in ten, but another choice of orbitals often changes a share by 10 to 60% of itself, and typically moves a centre by 0.1 eV, or by 0.3 for an early metal's d and 0.7 for a metal's p."}, "notes": ["Our DFT code projects the states on free atoms' orbitals, made orthogonal by Löwdin's method, and our own script averages over energy, so counts and shares are approximate.", "A shell's centre is the mean energy of the middle 80% of its filled states, over all its element's atoms, and its marks are the means around their 10% and 90% points. Its count includes its share of the bonds, so a formally empty shell has one too.", "Energies are from the valence-band top, and states are counted down to −12 eV, or −17 for Tl 6s, Tl 6p and Cl 3p. A shell may have gaps between its marks, so its centre is a mean and needn't be a level. Weight in a distant band can pull a mark far out, and the centre too.", "The shares of the highest filled and the lowest empty state are means over any states that are degenerate with them. Those within 0.3 eV can differ, since a flatter band nearby can outweigh that state.", "The rest of the states lies in shells that aren't named, such as most elements' outer s, or in no orbital, as between the atoms. Most metals' empty p shells aren't projected on, so their neighbours' counts and shares take in part of that weight.", "These states are calculated without spin–orbit coupling, which would split Au 5d and Tl 6p.", "The remaining notes are on the crystal's structure and ground state.", "In our tests on compounds of Rh, Ir, Pd, Pt or Au with oxygen or a halogen, the gap in r²SCAN+rVV10 was typically 30 to 50% narrower than HSE06's, which may itself be too wide."], "caution": "The crystal's structure or ground state is in some doubt; see the notes after the results.", "values": {"filled_shells": {"Tl 6s": {"electrons_per_atom": 1.5, "centre_eV": -3.88, "lower_mark_eV": -8.2, "upper_mark_eV": -0.4}, "Tl 6p": {"electrons_per_atom": 1.0, "centre_eV": null, "lower_mark_eV": null, "upper_mark_eV": -1.4}, "Au 5d": {"electrons_per_atom": 9.0, "centre_eV": -3.81, "lower_mark_eV": -5.6, "upper_mark_eV": -1.2}, "Cl 3p": {"electrons_per_atom": 5.3, "centre_eV": -1.95, "lower_mark_eV": -4.8, "upper_mark_eV": -0.5}}, "shares_within_0.3_eV_of_the_valence_band_top_percent": {"Cl 3p": 80, "Au 5d": 9, "Tl 6s": 9, "the rest": 1}, "shares_within_0.3_eV_of_the_conduction_band_bottom_percent": {"Cl 3p": 58, "Au 5d": 31, "Tl 6p": 2, "Tl 6s": 2, "the rest": 7}, "shares_of_the_highest_filled_state_percent": {"Cl 3p": 71, "Tl 6s": 20, "Au 5d": 8, "the rest": 1}, "shares_of_the_lowest_empty_state_percent": {"Cl 3p": 54, "Au 5d": 34, "Tl 6p": 5, "the rest": 8}}, "structure": {"cell": {"a": 7.681, "b": 7.819, "c": 7.764, "alpha": 119.01, "beta": 95.03, "gamma": 98.51}, "sites": [["Tl", "1a", 0, 0, 0], ["Tl", "1f", 0.5, 0, 0.5], ["Au", "2i", 0.157, 0.4101, 0.7518], ["Cl", "2i", 0.1609, 0.6962, 0.7352], ["Cl", "2i", 0.1655, 0.1128, 0.7429], ["Cl", "2i", 0.1456, 0.631, 0.2379], ["Cl", "2i", 0.2664, 0.1502, 0.2424], ["Cl", "2i", 0.4577, 0.4568, 0.7457]], "relaxed_in": "r²SCAN+rVV10", "starting_structure": "a calculated one from the Alexandria database"}, "ground_state": {"method": "r²SCAN+rVV10", "program": "our DFT code", "energy_above_hull_meV_per_atom": 41, "magnetic_order": "none"}, "notes_on_the_results": {"notes": ["Part of Tl 6p lies far down, among the s bands, which pull its lower mark down to −14.9 eV, and can pull its centre too, which comes out at −6.60 eV, so neither is given as a value.", "The remaining notes are on the crystal's structure and ground state.", "The crystal's relaxation moved far from the starting structure."]}, "run_times": {"this_property": ["Our DFT code, r²SCAN+rVV10 single point with density of states (14 atoms, 4×4×4 k-mesh, 648-point k-mesh for the density of states): 2.0 min on 16 vCPUs (Intel Xeon)."]}}